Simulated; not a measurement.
{"formula": "Zr3CoSi3", "space_group": "C2/m", "property": "Bader charges", "method": {"name": "r²SCAN, with Bader's analysis of the density", "program": "our DFT code", "known_error": "In our tests on over 100 crystals, our DFT code's and VASP's mean charges of an element differed by 0.01 e in the median, and by about 0.3 e at most, in perchlorates, where our DFT code's match a calculation with all the electrons."}, "notes": ["Sites are numbered by element in the order of the structure's list, and are given only where an element's atoms differ by 0.05 e or more.", "A Bader charge is not an oxidation state: in a salt it's usually smaller, and in an alloy it also counts how the atoms share the space.", "Our own script averages the atoms' charges, and gives any maximum of the density on a bond between two like atoms of a non-metal or metalloid to those atoms.", "Electrons between the atoms, as in an electride, count as an atom's unless the density has a maximum there.", "The remaining notes are on the crystal's structure and ground state.", "r²SCAN can give a metal moments that are too large, or that the real one lacks, and can choose the wrong order."], "values": {"mean_charges_e": {"Zr": 1.4, "Co": -0.75, "Si": -1.16}, "charges_of_unlike_sites_e": {"Zr1": 1.52, "Zr2": 1.34, "Zr3": 1.35, "Si1": -0.67, "Si2": -1.42, "Si3": -1.37}, "mean_basin_volumes_Å3": {"Zr": 14.8, "Co": 14.0, "Si": 19.0}}, "structure": {"cell": {"a": 9.902, "b": 3.865, "c": 12.876, "beta": 110.57}, "sites": [["Zr", "4i", 0.0231, 0, 0.3794], ["Zr", "4i", 0.1051, 0, 0.9195], ["Zr", "4i", 0.2464, 0, 0.2263], ["Co", "4i", 0.2596, 0, 0.589], ["Si", "4i", 0.365, 0, 0.4526], ["Si", "4i", 0.3858, 0, 0.9246], ["Si", "4i", 0.4587, 0, 0.7616]], "relaxed_in": "r²SCAN", "starting_structure": "a calculated one from the Alexandria database"}, "ground_state": {"method": "r²SCAN", "program": "our DFT code", "energy_above_hull_meV_per_atom": 0, "magnetic_order": "antiferromagnetic"}, "run_times": {"this_property": ["Our DFT code, r²SCAN single point with Bader charges (28 atoms, 225 k-points, spin-polarised): 2.5 min on 16 vCPUs (AMD EPYC)."]}}